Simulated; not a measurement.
{"formula": "WMoSe2S2", "space_group": "P-6m2", "property": "a calculation that gave no result", "of": {"calculation": "the study of a defect in HSE06", "settings": {"put": "Re", "on": "W"}}, "method": {"name": "the study of a defect in HSE06, for the crystal as relaxed in r²SCAN+rVV10", "program": "VASP 6.6.1"}, "caution": "The crystal's structure or ground state is in some doubt; see the notes after the results.", "structure": {"cell": {"a": 3.232, "c": 12.814}, "sites": [["W", "1a", 0, 0, 0], ["Mo", "1d", "1/3", "2/3", 0.5], ["Se", "2g", 0, 0, 0.3687], ["S", "2h", "1/3", "2/3", 0.1204]], "relaxed_in": "r²SCAN+rVV10", "starting_structure": "a calculated one from the Alexandria database"}, "ground_state": {"method": "r²SCAN+rVV10", "program": "our DFT code", "energy_above_hull_meV_per_atom": 13, "magnetic_order": "none"}, "notes_on_the_results": {"notes": ["Not enough of the hybrid's runs finished soundly to give an energy.", "The remaining notes are on the crystal's structure and ground state.", "At its size, the gap in r²SCAN+rVV10 is typically 20 to 40% too narrow, by our tests, and can be under half the real one."]}, "run_times": {"this_calculation": ["Our DFT code, r²SCAN single point, 2 runs (6 atoms): 3 s (98 k-points) and 6 s (432 k-points) on 4 vCPUs (AMD EPYC).", "Our DFT code, r²SCAN single point with band energies, 3 runs (6 atoms): from 6 s (300 k-points, bands at 12 k-points) to 20 s (300 k-points, bands at 124 k-points) on 4 vCPUs, summing to 35 s.", "Our DFT code, HSE06 single point with band energies (6 atoms, 243 k-points, bands at 2 k-points): 54 s on 16 vCPUs (Intel Xeon).", "Our DFT code, HSE06 single point (6 atoms, 243 k-points): 59 s on 16 vCPUs (AMD EPYC).", "Our DFT code, r²SCAN DFPT Γ-point phonons, permittivity and Born charges with their ground state (6 atoms, 300 k-points, further k-points of its own for the field's response): 19 s on 16 vCPUs (AMD EPYC).", "pydefect, finite-size charge corrections, 17 runs: 2 to 4 s each on 4 vCPUs, summing to 44 s."]}}